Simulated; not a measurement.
{"formula": "Rb2CdNpO6", "space_group": "Fm-3m", "property": "magnetic ground state among collinear orders", "method": {"name": "r²SCAN", "program": "dft", "known_error": "On oxides and halides that come out as metals without a U in our tests, it told rightly whether a magnet has a net moment or is an antiferromagnet in 25 of 44, and gave moments to 32 of 38 that have no magnetic order."}, "notes": ["The moments are spins alone, and a site's is that within a sphere whose radius is about 0.4 of its atom's shortest bond.", "The values with spin–orbit coupling rest on a further run, with no atom moved and the spins started along c. All the others leave it out.", "Without a U, r²SCAN can turn an insulating oxide or halide with moments into a metal.", "r²SCAN can give a metal moments that are too large, or that the real one lacks, and can choose the wrong order."], "caution": "Some of these results are doubtful; see the notes after them.", "values": {"magnetic_order": "ferromagnetic", "kind_of_order_is_decided_in_this_method": false, "net_moment_μB_per_formula_unit": 0.99, "magnetisation_T": 0.074, "site_moments_μB": {"Cd": 0.03, "Np": 0.05, "O": 0.14}, "spin_polarisation_at_fermi_level_percent": -67, "whole_band_gap_of_the_insulating_spin_eV": 1.14, "with_spin_orbit": {"net_spin_moment_μB_per_formula_unit": 0.32}, "without_it_on_the_same_k_points": {"net_spin_moment_μB_per_formula_unit": 1.0}, "list_of_orders": [{"order": "parallel spins", "energy_meV_per_magnetic_atom": 0}, {"order": "no moments", "energy_meV_per_magnetic_atom": 3.0}]}, "structure": {"cell": {"a": 8.551}, "sites": [["Rb", "8c", 0.25, 0.25, 0.25], ["Cd", "4a", 0, 0, 0], ["Np", "4b", 0.5, 0.5, 0.5], ["O", "24e", 0.2674, 0, 0]], "relaxed_in": "r²SCAN", "starting_structure": "a calculated one from the Alexandria database"}, "ground_state": {"method": "r²SCAN", "program": "dft", "energy_above_hull_meV_per_atom": 105}, "notes_on_the_results": {"notes": ["By their coarse meshes of k-points, the list's energies can be several meV off.", "The polarisation is averaged over about 0.1 eV, and is negative since it favours the minority spin.", "The magnetic order is undecided, since the lowest states are too close to rank with confidence. One of them has no moments, and the values are for another.", "This is the lowest state found from seven collinear starts. The list's distances and energies, per O, are from rougher runs with fewer k-points, on the structure relaxed from parallel spins. With the full k-points, and relaxed only where that promised a gain, the best other state lies 2.3 meV per O higher.", "It is a half-metal, with its gap in the majority spin. The polarisation's average reaches an edge of that gap, so the polarisation isn't a half-metal's 100% in the other spin, and the crystal may only be near one.", "Spin–orbit coupling takes the ground state's density of states at the Fermi level from 0.46 to 0.56 per eV per atom."]}}